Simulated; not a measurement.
{"formula": "GaAs", "space_group": "F-43m", "property": "point defect", "of": {"defect": "Cd on Ga's site"}, "method": {"name": "HSE06 supercell at one k-point, with the atoms relaxed from where r²SCAN left them after a search in PBEsol, and corrected for its size, with r²SCAN's changes of energy in a larger supercell of 128 atoms", "program": "VASP 6.6.1, with our DFT code for the band gap and the permittivities, our DFT code for the step to the valence-band top, and pydefect 0.10.1 for the correction", "known_error": "Only two deep acceptors' levels were checked, which were 0.06 and 0.13 eV deeper than measured; those tests had no larger supercell and no relaxation in the hybrid. This method failed a later check on impurities of many sorts, though it would have passed without the cases in Ge. It missed 11 of 52 measured levels, and we allowed at most a fifth. With each missed one put at a band edge, it was off by 17% of the gap on average, and a guess of mid-gap by 24%. That leaves out 54 more, which it hadn't settled or hadn't been run for. Of the 33 in hosts other than Ge it missed 2, and was off by 9%, against that guess's 24%. Any check of this hybrid's levels against measurement, here or in the notes, used r²SCAN's step from the supercell's highest filled level to the valence-band top. None was repeated with the hybrid's own step, which is used here. That step is calculated in our DFT code, and is taken to be the same in VASP."}, "notes": ["Charges from +1 to −1 were calculated, in a supercell of 54 atoms whose images lie 12.0 Å apart. There, at one mean-value k-point, away from Γ, VASP relaxed eight defect structures with PBEsol, and then, with r²SCAN, the best at each charge that the defect held. A relaxation stops, often at its first step in the second functional, once it is predicted to gain under 4 meV more in the first or 8 meV in the second, and that gain is counted. One that runs out of steps may have up to 50 meV left. The size correction (after Kumagai and Oba) uses a static permittivity of 13.6.", "Only the nearest neighbours are listed, so longer bonds may be left out."], "caution": "Some of these results are doubtful; see the notes after them.", "values": {"host_band_gap_eV": 1.35, "stable_charges": [0, -1], "transition_levels": [{"charges": "0/-1", "above_valence_band_eV": null, "below_conduction_band_eV": null}]}, "structure": {"cell": {"a": 5.666}, "sites": [["Ga", "4a", 0, 0, 0], ["As", "4c", 0.25, 0.25, 0.25]], "relaxed_in": "r²SCAN", "starting_structure": "a measured one from the Crystallography Open Database"}, "ground_state": {"method": "r²SCAN", "program": "our DFT code", "energy_above_hull_meV_per_atom": 0, "magnetic_order": "none"}, "notes_on_the_results": {"notes": ["VASP then relaxed the perfect cell and two of the defect's structures in HSE06, on the same lattice. The perfect cell's atoms hardly moved. The valence-band top is the perfect cell's highest level, moved by HSE06's own step from its k-point to the true top, and the gap of 1.4 eV is HSE06's by our DFT code. The step from the perfect cell's highest filled level to the valence-band top is 0.21 eV, by two HSE06 runs in our DFT code on r²SCAN's structures: the perfect supercell at its one k-point, and the crystal's own cell on a k-mesh. Having only one k-point shifts that level, usually downwards through the exact exchange, and counting the step from it cancels that error.", "A carrier is widely spread in the hybrid. In so small a cell its exchange with itself and the size correction then make its level too deep, so that isn't settled. In our tests such acceptors came out 0.15 to 0.35 eV deeper than measured.", "With r²SCAN, VASP also relaxed the states that are stable or nearly so in a larger supercell, of 128 atoms whose images lie 16.0 Å apart, and corrected them likewise. That changed their energies by −0.07 eV at −1. HSE06 wasn't run in that cell, and its energies at those charges are given the same changes.", "As the Fermi level rises through the gap, the defect's charge goes from 0 to −1. (0/−1) isn't settled, and came out 0.14 eV above the valence-band top and 1.21 eV below the conduction-band bottom. No positive state was found to be stable in the gap.", "Counting from the valence-band top, the study from r²SCAN's energies, in the same gap, has (0/−1) shallow, about 0.031 eV from the valence-band top by a hydrogen-like model.", "At a charge of −1, it has 4 As at 2.55 Å, where Ga had 4 As at 2.45 Å. At a charge of 0, with one unpaired electron and 39% of the atoms' spin on three As, it has 4 As at 2.55 to 2.60 Å, where Ga had 4 As at 2.45 Å.", "The defect's own relaxation in HSE06 gained 0.01 eV at 0 and 0.00 eV at −1. At a charge of 0 a carrier has a wide orbital, which in so small a cell gains up to 0.11 eV too much by exchange with itself, so it may be bound that much less.", "The functionals r²SCAN, HSE06 and DD-RSH-CAM agree that this defect can turn negative (an acceptor level), and that it is stable at a charge of 0 and −1. A level counts here however deep it is, and needn't dope the crystal. No level has a value in two of them. These results aren't independent: each hybrid starts from r²SCAN's structures and spins and tries no other charge, and r²SCAN takes HSE06's band edges. In this comparison HSE06's valence-band top rests on its own step from the supercell's k-point, and DD-RSH-CAM's on r²SCAN's, which can by itself part their levels.", "The remaining notes are on the crystal's structure and ground state.", "At its size, the gap in r²SCAN is typically 20 to 40% too narrow, by our tests, and can be under half the real one."]}, "run_times": {"this_property": ["Our DFT code, r²SCAN single point (2 atoms, 6×6×6 k-mesh): 3 s on 4 vCPUs (AMD EPYC).", "Our DFT code, HSE06 single point with band energies (2 atoms, 7×7×7 k-mesh, bands at 1 k-point): 8 s on 16 vCPUs (AMD EPYC).", "Our DFT code, r²SCAN single point with band energies (2 atoms, 7×7×7 k-mesh, bands at 4 k-points): 4 s on 4 vCPUs (AMD EPYC).", "Our DFT code, r²SCAN DFPT Γ-point phonons, permittivity and Born charges with their ground state (2 atoms, 8×8×8 k-mesh, further k-points of its own for the field's response): 16 s on 4 vCPUs (Intel Xeon).", "pydefect, finite-size charge corrections, 9 runs: 2 to 3 s each on 4 vCPUs (AMD EPYC), summing to 19 s.", "Our DFT code, HSE06 single point of the perfect supercell for the step to the valence-band top (54 atoms, 1 k-point): 38 s on 16 vCPUs (Intel Xeon).", "Our DFT code, HSE06 single point with band edges for the step to the valence-band top (2 atoms, 576 k-points): 17 s on 16 vCPUs (Intel Xeon).", "Its runs, timed or not, include those on the perfect crystal, and the semilocal search for the defect's structures."]}}